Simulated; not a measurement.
{"formula": "Ca5P8", "space_group": "C2/m", "property": "relaxed structure and formation energy", "method": {"name": "r²SCAN", "program": "dft", "known_error": "On compounds other than oxides and halides in our tests, it missed measured formation enthalpies by 0.06 eV per atom and volumes by 1.6% on average. Its competing phases and elements may have used any of our builds. Put on one zero, their energies agreed within 0.13 meV per atom in nine of ten, but about one magnetic run in fifty ended in another state."}, "notes": ["A learned potential took the relaxation's first steps, and DFT finished it. No distortion of lower symmetry was looked for, except any that an order of spins or orbitals brings, so the crystal may be unstable against one.", "The hull is built from a list of measured and predicted phases of these elements, in the same method. Most of those were relaxed by a learned potential and then loosely by DFT, which in a few left the potential's cell as it was.", "A label such as Ca1 counts that element's sites, in the structure's order.", "The formation energy is relative to fcc Ca and black P (measured enthalpies usually start from red P or else from white P, which lies higher).", "Our list of phases has no other structure of this formula, so none was compared.", "The gap in r²SCAN is typically 20 to 30% too narrow, by our tests."], "values": {"formation_energy_eV_per_atom": -1.081, "energy_above_hull_meV_per_atom": 0, "cohesive_energy_eV_per_atom": 3.97, "band_gap_eV": 1.41, "gap_is_direct": false, "least_direct_gap_eV": 1.44, "density_g_per_cm3": 2.54, "volume_Å3_per_atom": 22.5, "magnetic_order": "none", "dimensions_of_bonding": 3, "is_polar": false, "nearest_neighbours_Å": {"P–P": 2.15, "Ca–P": 2.87}, "neighbours": {"Ca1": "6 P (4 at 2.87 and 2 at 3.12 Å) [2 more P at 3.32 Å]", "Ca2": "6 P (2 at 2.89, 2 at 2.93 and 2 at 3.03 Å) [2 more P at 3.37 Å]", "Ca3": "6 P (4 at 2.95 and 2 at 2.96 Å) [CaP₆ octahedron, angles 85 to 96°]", "P1": "1 P at 2.15 Å and 5 Ca (2 at 2.93, 2 at 2.95 and 1 at 3.12 Å)", "P2": "4 P (1 at 2.15, 2 at 2.17 and 1 at 2.32 Å)", "P3": "1 P at 2.17 Å and 5 Ca at 2.87 to 3.03 Å"}, "shortest_distances_of_other_pairs_Å": {"Ca–Ca": 3.87}, "lowest_mixture_of_other_formulas": [{"formula": "CaP", "space_group": "P-62m", "share_of_atoms": 0.538, "formation_energy_eV_per_atom": -1.283, "structure_is_from": "the Materials Project"}, {"formula": "CaP3", "space_group": "P-1", "share_of_atoms": 0.462, "formation_energy_eV_per_atom": -0.753, "structure_is_from": "the Materials Project"}], "energy_above_that_mixture_meV_per_atom": -43}, "structure": {"cell": {"a": 6.911, "b": 11.901, "c": 7.487, "beta": 108.2}, "sites": [["Ca", "2a", 0, 0, 0], ["Ca", "4g", 0, 0.325, 0], ["Ca", "4h", 0, 0.1654, 0.5], ["P", "4i", 0.2784, 0, 0.7422], ["P", "4i", 0.4475, 0, 0.3366], ["P", "8j", 0.2315, 0.3476, 0.7401]], "relaxed_in": "r²SCAN", "before_relaxation": {"source": "a calculated one from the Materials Project", "space_group": "C2/m", "cell": {"a": 6.915, "b": 11.901, "c": 7.496, "beta": 108.15}, "sites": [["Ca", "2a", 0, 0, 0], ["Ca", "4g", 0, 0.3246, 0], ["Ca", "4h", 0, 0.1654, 0.5], ["P", "4i", 0.2793, 0, 0.7421], ["P", "4i", 0.4478, 0, 0.337], ["P", "8j", 0.2308, 0.348, 0.7397]]}}, "notes_on_the_results": {"notes": ["Through their 6 P, Ca1 and Ca2 each share edges with 10 Ca, and corners with 4 Ca (Ca–P–Ca 170 to 172°). Through its 6 P, Ca3 shares edges with 9 Ca, and corners with 6 Ca (Ca–P–Ca 170 to 172°).", "The relaxed crystal is itself among the listed phases, one from the Materials Project, and the Materials Project or the COD lists a sample in its space group.", "No moments survive from a start with parallel spins.", "The band gap is indirect, from a point near k = (0.67, 0, −0.33) to a point near k = (0.67, 0, −0.53). At their nearest, the two edges' k-points lie 0.18 Å⁻¹ apart. The least direct gap lies at a point near k = (0.67, 0, −0.4). Here k is in the reciprocal axes of the conventional cell."]}, "run_times": {"relaxation_and_ground_state": ["r²SCAN single point (13 atoms, 32 k-points, spin-polarised): 19 s on 4 vCPUs (Intel Xeon).", "r²SCAN single point (13 atoms, 160 k-points): 7 s on 16 vCPUs (Intel Xeon).", "r²SCAN relaxation (13 atoms, 32 k-points, 6 steps): 21 s on 4 vCPUs (Intel Xeon).", "r²SCAN single point with band energies (13 atoms, 32 k-points, bands at 78 k-points): 8 s on 16 vCPUs (Intel Xeon).", "r²SCAN single point with band energies (13 atoms, 32 k-points, bands at 28 k-points): 17 s on 4 vCPUs (Intel Xeon).", "Together these used 7.8 vCPU-minutes."]}}